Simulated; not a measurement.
{"material": "Ti₂N on GaN(10-10)", "family": "contacts to nitride semiconductors", "design": {"semiconductor": "GaN", "face": "(10-10)", "contact": "Ti2N"}, "name": "Ti₂N on GaN(10-10)", "semiconductor": "GaN", "semiconductor_face": "(10-10)", "contact": "Ti2N", "contact_structure": "relaxed from COD 1100031", "contact_space_group": "P4_2/mnm", "spin": "none, so any magnetic order is left out", "terminating_element": null, "segregated_element": null, "method": "Periodic cells of alternating semiconductor and contact, each with two interfaces and its own orientation of the contact, which takes the strain. The learned potential PET-MAD chose each cell's endings and arrangement. Our DFT code then relaxed all but the semiconductor's middle in r²SCAN (PAW, 480 eV). A barrier joins r²SCAN's Fermi level to the bulk's HSE06 band edges through the electrostatic potential in that middle, with spin–orbit coupling in the valence edge. It and the interface energy are means of the cell's two interfaces. The interface energy is against the bulk semiconductor and the strained contact, whose strain energy is the learned potential's, at the chemical potentials given, which are in the middle of any range that is left free, and against the pure element for any added atoms. That with no reservoir has each cell at the potentials that favour it least, of those that the two crystals allow. A relaxation has settled once its forces are under 0.12 eV/Å and the next step promises under 0.03 eV, or once they are under 0.35 eV/Å and two steps have gained under 0.03 eV.", "check_against_measurements": {"summary": "This method failed its comparison with measurements on such contacts. Against published electron barriers of 13 contacts on GaN and AlN, it was 1.16 eV off (root mean square), though studies of n-type and p-type layers differ by more than that among themselves. Within one study, the difference between two contacts was 1.00 eV off, which is worse than the 0.42 eV of predicting none. AlGaN₂, BN, most compounds and interface energies are unchecked. That comparison came before the search was made to favour stoichiometric faces, and a rerun of most of its cases was still worse than predicting none. The calculated gaps of GaN and AlN are 3.15 and 5.61 eV, against a measured 3.43 (Liu et al., MRS Proceedings) and 6.02 (Physical Review B 82, 075208, 2010). So these values are this method's, and aren't known to be a real contact's.", "properties": {}}, "notes": ["every interface is clean and at 0 K; the search lets the outer 3 to 4 Å of each crystal mix, which for a reactive metal can take up most or all of the contact, as that may be only 11 Å thick", "the search is short and can miss the lowest arrangement, and the barriers have no image lowering or band bending", "the k-mesh is shifted to leave out the zone's centre, so states at a band's very edge aren't sampled; a negative barrier means that the Fermi level lies in the band, and its size is rough", "VASP supplied the band edges' small steps from the k-mesh to the true extrema, and the spin–orbit shift"], "caution": "Some of these results are doubtful; see the notes after them.", "electron_barrier_eV": 0.79, "hole_barrier_eV": 2.37, "hse06_band_gap_eV": 3.15, "interface_energy_J_per_m2": -1.27, "interface_energy_with_no_reservoir_J_per_m2": -0.4, "values_are": "means over the cells", "cells_without_a_result": 0, "barrier_standard_error_eV": 0.27, "barrier_standard_error_is": "from the 0.27 eV by which such a contact's cells usually scatter", "chemical_potentials_against_the_elements_eV": {"Ga": -0.65, "N": -0.65, "Ti": -1.88}, "cells": [{"contact_face": "(100)", "contact_strains_percent": [5.5, 5.2], "area_angstrom2": 33.1, "formula": "Ga30N48Ti25", "electron_barrier_eV": 0.79, "hole_barrier_eV": 2.37, "interface_energy_J_per_m2": -1.27, "rough_electron_barriers_at_the_semiconductors_upper_and_lower_faces_from_the_field_in_its_middle_eV": [0.71, 0.86], "k_mesh": [6, 6, 1], "largest_force_eV_per_angstrom": 0.099, "relaxation_settled": true, "thickest_mixed_layer_angstrom": 1.2, "contact_atoms": 39, "contact_atoms_over_3.6_angstrom_from_the_semiconductors": 18, "structure_from_the_learned_potential": {"lattice_angstrom": [[3.188, 5.194, 0.0], [-3.188, 5.194, 0.0], [0.091, 3.955, 36.127]], "species": ["N", "N", "N", "N", "Ti", "Ti", "Ti", "Ti", "N", "N", "N", "N", "Ga", "Ga", "Ga", "Ga", "N", "N", "N", "N", "Ga", "Ga", "Ga", "Ga", "N", "N", "Ga", "N", "Ga", "N", "Ga", "N", "Ga", "N", "Ga", "N", "Ga", "N", "Ga", "N", "Ga", "N", "Ga", "N", "Ga", "N", "Ga", "N", "Ga", "N", "Ga", "N", "Ga", "N", "Ga", "N", "Ga", "N", "N", "Ga", "Ga", "N", "Ga", "Ga", "N", "N", "Ga", "Ti", "Ga", "N", "N", "N", "N", "Ti", "Ti", "Ti", "Ti", "N", "N", "N", "N", "Ti", "Ti", "Ti", "Ti", "N", "N", "Ti", "Ti", "Ti", "Ti", "N", "N", "Ti", "Ti", "Ti", "Ti", "N", "N", "Ti", "Ti", "Ti", "Ti"], "cartesian_positions_angstrom": [[-0.006, 1.752, -13.84], [-0.006, 6.947, -13.839], [1.59, 4.271, -13.679], [-1.598, 4.271, -13.679], [-0.005, 0.182, -12.742], [-0.005, 5.375, -12.742], [1.59, 7.826, -12.263], [-1.596, 7.826, -12.263], [1.591, 6.002, -11.662], [-1.598, 6.002, -11.662], [-1.595, 3.26, -10.278], [1.594, 3.26, -10.278], [1.593, 5.184, -9.955], [-1.595, 5.184, -9.955], [-0.001, 7.793, -9.281], [-0.001, 2.599, -9.281], [-0.001, 0.647, -9.106], [-0.001, 5.841, -9.106], [-0.001, 8.424, -7.419], [-0.001, 3.23, -7.419], [-0.0, 10.379, -7.288], [-0.0, 5.185, -7.288], [1.594, 7.787, -6.463], [-1.594, 7.787, -6.463], [1.594, 5.832, -6.408], [-1.595, 5.832, -6.408], [1.594, 5.19, -4.575], [1.594, 3.234, -4.62], [-1.594, 5.19, -4.576], [-1.595, 3.234, -4.62], [0.0, 2.599, -3.682], [0.0, 0.642, -3.682], [0.0, 7.792, -3.682], [0.0, 5.836, -3.682], [0.0, 0.002, -1.841], [0.0, 8.433, -1.841], [0.0, 5.196, -1.841], [0.0, 3.239, -1.841], [1.594, 2.599, -0.92], [-1.594, 5.836, -0.92], [-1.594, 2.599, -0.92], [1.594, 5.836, -0.92], [-1.594, 5.196, 0.92], [-1.594, 3.239, 0.92], [1.594, 5.196, 0.92], [1.594, 3.239, 0.92], [0.0, 7.792, 1.841], [0.0, 5.836, 1.841], [0.0, 2.599, 1.841], [0.0, 0.642, 1.841], [0.0, 5.196, 3.682], [0.0, 3.239, 3.682], [0.0, 0.002, 3.682], [0.0, 8.433, 3.682], [-1.595, 2.575, 4.523], [1.6, 5.809, 4.653], [1.595, 2.61, 4.592], [-1.598, 5.858, 4.634], [-1.609, 3.262, 6.292], [-1.599, 5.209, 6.451], [1.606, 5.193, 6.498], [1.597, 3.237, 6.53], [0.071, 7.801, 7.319], [-0.078, 2.668, 7.328], [-0.005, 5.813, 7.442], [0.012, 0.668, 7.479], [0.101, 0.442, 9.394], [0.021, 5.664, 9.451], [-1.566, 3.08, 9.434], [1.668, 6.478, 10.339], [-1.507, 6.468, 10.371], [0.182, 9.22, 10.492], [0.021, 4.019, 10.507], [0.148, 2.26, 11.666], [0.029, 7.459, 11.705], [1.666, 4.802, 11.716], [-1.503, 4.838, 11.787], [-1.505, 3.077, 12.792], [1.675, 3.104, 12.798], [0.078, 0.498, 12.898], [0.102, 5.7, 12.911], [1.683, 6.608, 14.014], [-1.509, 6.616, 14.028], [0.082, 9.099, 14.052], [0.088, 3.905, 14.061], [-1.509, 3.098, 15.385], [1.679, 3.097, 15.39], [0.089, 7.376, 16.395], [0.084, 2.179, 16.395], [-1.507, 4.782, 16.518], [1.68, 4.782, 16.52], [0.087, 0.476, 17.619], [0.086, 5.67, 17.619], [1.68, 6.546, 18.726], [-1.508, 6.546, 18.726], [0.086, 9.144, 18.822], [0.086, 3.95, 18.822], [-1.509, 3.041, 19.842], [1.68, 3.041, 19.842], [0.085, 7.449, 21.209], [0.085, 2.256, 21.209], [-1.508, 4.737, 21.125], [1.68, 4.737, 21.125]]}, "structure_relaxed_in_r2scan": {"lattice_angstrom": [[3.188, 5.194, 0.0], [-3.188, 5.194, 0.0], [0.196, 4.09, 36.153]], "species": ["N", "N", "N", "N", "Ti", "Ti", "Ti", "Ti", "N", "N", "N", "N", "Ga", "Ga", "Ga", "Ga", "N", "N", "N", "N", "Ga", "Ga", "Ga", "Ga", "N", "N", "Ga", "N", "Ga", "N", "Ga", "N", "Ga", "N", "Ga", "N", "Ga", "N", "Ga", "N", "Ga", "N", "Ga", "N", "Ga", "N", "Ga", "N", "Ga", "N", "Ga", "N", "Ga", "N", "Ga", "N", "Ga", "N", "N", "Ga", "Ga", "N", "Ga", "Ga", "N", "N", "Ga", "Ti", "Ga", "N", "N", "N", "N", "Ti", "Ti", "Ti", "Ti", "N", "N", "N", "N", "Ti", "Ti", "Ti", "Ti", "N", "N", "Ti", "Ti", "Ti", "Ti", "N", "N", "Ti", "Ti", "Ti", "Ti", "N", "N", "Ti", "Ti", "Ti", "Ti"], "cartesian_positions_angstrom": [[0.004, 1.734, -13.842], [0.001, 6.928, -13.842], [1.596, 4.262, -13.678], [-1.592, 4.261, -13.678], [0.002, 0.171, -12.718], [0.002, 5.365, -12.717], [1.592, 7.854, -12.304], [-1.589, 7.851, -12.312], [1.596, 6.01, -11.66], [-1.592, 6.008, -11.66], [-1.594, 3.259, -10.265], [1.595, 3.259, -10.266], [1.595, 5.18, -9.961], [-1.593, 5.182, -9.961], [0.0, 7.791, -9.301], [0.001, 2.597, -9.302], [0.001, 0.652, -9.099], [0.001, 5.846, -9.099], [0.0, 8.429, -7.414], [0.0, 3.235, -7.414], [0.0, 10.384, -7.294], [0.0, 5.19, -7.294], [1.595, 7.79, -6.471], [-1.594, 7.79, -6.471], [1.595, 5.837, -6.402], [-1.594, 5.837, -6.403], [1.594, 5.191, -4.581], [1.594, 3.235, -4.615], [-1.594, 5.191, -4.581], [-1.594, 3.235, -4.615], [0.0, 2.599, -3.682], [0.0, 0.642, -3.682], [0.0, 7.792, -3.682], [0.0, 5.836, -3.682], [0.0, 0.002, -1.841], [0.0, 8.433, -1.841], [0.0, 5.196, -1.841], [0.0, 3.239, -1.841], [1.594, 2.599, -0.92], [-1.594, 5.836, -0.92], [-1.594, 2.599, -0.92], [1.594, 5.836, -0.92], [-1.594, 5.196, 0.92], [-1.594, 3.239, 0.92], [1.594, 5.196, 0.92], [1.594, 3.239, 0.92], [0.0, 7.792, 1.841], [0.0, 5.836, 1.841], [0.0, 2.599, 1.841], [0.0, 0.642, 1.841], [0.0, 5.196, 3.682], [0.0, 3.239, 3.682], [0.0, 0.002, 3.682], [0.0, 8.433, 3.682], [-1.597, 2.575, 4.547], [1.602, 5.813, 4.635], [1.592, 2.611, 4.613], [-1.599, 5.854, 4.616], [-1.639, 3.242, 6.305], [-1.61, 5.179, 6.446], [1.61, 5.194, 6.499], [1.589, 3.242, 6.484], [0.011, 7.777, 7.371], [-0.073, 2.723, 7.369], [-0.019, 5.773, 7.401], [0.021, 0.685, 7.463], [0.171, 0.545, 9.382], [0.092, 5.784, 9.425], [-1.683, 3.105, 9.256], [1.778, 6.591, 10.337], [-1.414, 6.583, 10.381], [0.325, 9.351, 10.534], [0.212, 4.197, 10.598], [0.286, 2.435, 11.621], [0.171, 7.607, 11.692], [1.788, 4.956, 11.716], [-1.368, 4.965, 11.801], [-1.364, 3.193, 12.776], [1.797, 3.225, 12.792], [0.216, 0.638, 12.904], [0.23, 5.845, 12.917], [1.827, 6.736, 13.998], [-1.384, 6.738, 14.02], [0.206, 9.229, 14.032], [0.223, 4.05, 14.055], [-1.382, 3.217, 15.362], [1.803, 3.219, 15.371], [0.208, 7.44, 16.349], [0.206, 2.246, 16.35], [-1.39, 4.858, 16.526], [1.802, 4.858, 16.528], [0.204, 0.574, 17.612], [0.202, 5.765, 17.61], [1.795, 6.686, 18.698], [-1.392, 6.685, 18.7], [0.202, 9.277, 18.873], [0.2, 4.084, 18.874], [-1.394, 3.13, 19.874], [1.793, 3.131, 19.875], [0.197, 7.529, 21.211], [0.199, 2.335, 21.21], [-1.396, 4.829, 21.164], [1.791, 4.83, 21.164]]}}], "notes_on_the_results": {"notes": ["a negative interface energy may mean that the two crystals gain by reacting, or may come from where a free chemical potential was put in its range. The barrier is that of the arrangements found, and another search could give a different one", "the search could add or remove atoms at the chemical potentials given, as if from a reservoir, and the interface energy includes what that gained; had the two crystals been their only source, with pure elements left over, the same cells would give −0.40 J/m², or less if those elements reacted in turn"]}, "run_times": ["structure search with the learned potential PET-MAD, 2 runs (103 to 157 atoms): 544 to 758 s each on 16 vCPUs (AMD EPYC, Intel Xeon).", "r²SCAN relaxation in our DFT code (103 atoms): 231 s on 16 vCPUs (AMD EPYC).", "r²SCAN single point in our DFT code (103 atoms): 437 s on 16 vCPUs (AMD EPYC)."]}